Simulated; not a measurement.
{"formula": "TaNb2Mo5", "space_group": "I4/mmm", "property": "relaxed structure and formation energy", "method": {"name": "r²SCAN", "program": "dft", "known_error": "On alloys and other crystals with few anions or none in our tests, it missed measured formation enthalpies by 0.05 eV per atom and volumes by 1.5% on average. Its competing phases and elements may have used any of our builds. Put on one zero, their energies agreed within 0.13 meV per atom in nine of ten, but about one magnetic run in fifty ended in another state."}, "notes": ["A learned potential took the relaxation's first steps, and DFT finished it. No distortion of lower symmetry was looked for, except any that an order of spins or orbitals brings, so the crystal may be unstable against one.", "The values with spin–orbit coupling rest on a further run, with no atom moved. All the others leave it out.", "The hull is built from a list of measured and predicted phases of these elements, in the same method. Most of those were relaxed by a learned potential and then loosely by DFT, which in a few left the potential's cell as it was.", "In our tests the cohesive energies of 22 transition metals missed by 0.4 eV per atom on average, and a compound carries its elements' errors in proportion.", "The states at the Fermi level are averaged over about 0.1 eV.", "A label such as Mo1 counts that element's sites, in the structure's order.", "The formation energy is relative to bcc Ta, bcc Nb and bcc Mo.", "Our list of phases has no other structure of this formula, so none was compared."], "structure": {"cell": {"a": 4.528, "c": 12.796}, "sites": [["Ta", "2a", 0, 0, 0], ["Nb", "4e", 0, 0, 0.249], ["Mo", "2b", 0, 0, 0.5], ["Mo", "8g", 0, 0.5, 0.1237]], "relaxed_in": "r²SCAN", "before_relaxation": {"source": "a calculated one from the Alexandria database", "space_group": "I4/mmm", "cell": {"a": 4.545, "c": 12.877}, "sites": [["Ta", "2a", 0, 0, 0], ["Nb", "4e", 0, 0, 0.2493], ["Mo", "2b", 0, 0, 0.5], ["Mo", "8g", 0, 0.5, 0.1236]]}}, "values": {"formation_energy_eV_per_atom": -0.129, "energy_above_hull_meV_per_atom": 20, "cohesive_energy_eV_per_atom": 6.25, "band_gap_eV": 0.0, "states_at_fermi_level_per_eV_per_atom": 0.52, "unenhanced_sommerfeld_coefficient_mJ_per_K2_per_mol_of_atoms": 1.23, "density_g_per_cm3": 10.72, "volume_Å3_per_atom": 16.4, "magnetic_order": "none", "formation_energy_with_spin_orbit_eV_per_atom": -0.13, "band_gap_with_spin_orbit_eV": 0.0, "states_at_fermi_level_with_spin_orbit_per_eV_per_atom": 0.53, "dimensions_of_bonding": 3, "is_polar": false, "nearest_neighbours_Å": {"Mo–Mo": 2.76, "Ta–Mo": 2.76, "Nb–Mo": 2.77}, "neighbours": {"Ta": "12 Mo (8 at 2.76 and 4 at 3.20 Å) and 2 Nb at 3.19 Å", "Nb": "9 Mo (4 at 2.77, 4 at 2.79 and 1 at 3.21 Å), 1 Ta at 3.19 Å and 4 Nb at 3.20 Å", "Mo1": "8 Mo at 2.76 Å, 4 Ta at 3.20 Å and 2 Nb at 3.21 Å", "Mo2": "2 Ta at 2.76 Å, 8 Mo (2 at 2.76 and 6 at 3.17 to 3.23 Å) and 4 Nb (2 at 2.77 and 2 at 2.79 Å)"}, "lowest_mixture_of_other_formulas": [{"formula": "Nb2Mo3", "space_group": "I4/mmm", "share_of_atoms": 0.625, "formation_energy_eV_per_atom": -0.128, "structure_is_by_analogy": true}, {"formula": "TaMo2", "space_group": "I4/mmm", "share_of_atoms": 0.375, "formation_energy_eV_per_atom": -0.182, "structure_is_from": "OQMD"}], "energy_above_that_mixture_meV_per_atom": 20}, "notes_on_the_results": {"notes": ["The relaxed crystal is itself among the listed phases, one from Alexandria.", "No lower state came from starting with parallel spins."]}, "run_times": {"relaxation_and_ground_state": ["The learned potential PET-MAD, first guess at the structure, which DFT may not use (8 atoms): 16 s on 4 vCPUs (AMD EPYC).", "r²SCAN single point, 5 runs (8 atoms): from 8 s (243 k-points, light settings) to 15 s (800 k-points) on 4 vCPUs (AMD EPYC), summing to 54 s.", "r²SCAN relaxation (8 atoms, 256 k-points, 6 steps): 16 s on 4 vCPUs (AMD EPYC).", "r²SCAN relaxation (8 atoms, 800 k-points, 4 steps): 8 s on 16 vCPUs (AMD EPYC).", "r²SCAN single point with band energies (8 atoms, 400 k-points, bands at 153 k-points): 21 s on 4 vCPUs (AMD EPYC).", "r²SCAN single point with density of states (8 atoms, 147 k-points, 1,176-point k-mesh for the density of states): 18 s on 4 vCPUs (AMD EPYC).", "r²SCAN+SOC single point with density of states (8 atoms, 147 k-points, 1,176-point k-mesh for the density of states): 18 s on 16 vCPUs (AMD EPYC).", "Together these used 15 vCPU-minutes."]}}